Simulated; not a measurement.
{"formula": "KCaTbBr6", "space_group": "P-31c", "property": "electric field gradients and quadrupole couplings", "method": {"name": "r²SCAN+rVV10", "program": "our DFT code", "known_error": "In our tests on 74 crystals, 83 quadrupole couplings of various elements lay typically 10% from the measured ones, and within 25% four times in five, though small ones can be far off."}, "notes": ["The gradients are for atoms at rest. Vzz is the tensor's principal value of largest size. A coupling is the size of eQVzz/h, for the isotope's tabulated quadrupole moment Q (Stone, IAEA, INDC(NDS)-0833, 2021).", "Any hyperfine field from the 4f moments of Tb is left out.", "The remaining notes are on the crystal's structure and ground state.", "Tb is calculated as trivalent, with its 4f electrons held in the core, so their moment and levels are left out. Its PAW file is pslibrary's, regenerated with an added f projector that was set by agreement with VASP.", "The gap in r²SCAN+rVV10 is usually too narrow, but the 4f levels that are left out, above all Pr's and Tb's, can really lie inside a wide gap, and make the real one narrower still."], "structure": {"cell": {"a": 7.353, "c": 13.61}, "sites": [["K", "2b", 0, 0, 0], ["Ca", "2c", "1/3", "2/3", 0.25], ["Tb", "2d", "2/3", "1/3", 0.25], ["Br", "12i", 0.0078, 0.3714, 0.6309]], "relaxed_in": "r²SCAN+rVV10", "starting_structure": "a calculated one from the Alexandria database"}, "values": {"sites": {"K": {"Vzz_1e21_V_per_m2": 0.076, "asymmetry": 0.0, "isotope": "39K", "quadrupole_coupling_size_MHz": 0.11, "highest_NQR_line_MHz": 0.055}, "Ca": {"Vzz_1e21_V_per_m2": 0.17, "asymmetry": 0.0, "isotope": "43Ca", "quadrupole_coupling_size_MHz": 0.168, "highest_NQR_line_MHz": 0.036}, "Tb": {"Vzz_1e21_V_per_m2": null}, "Br": {"Vzz_1e21_V_per_m2": -7.69, "asymmetry": 0.66, "Vzz_axis": "at 86° to its shortest bond (to Tb)", "isotope": "79Br", "quadrupole_coupling_size_MHz": 57.4, "highest_NQR_line_MHz": 30.7}}}, "ground_state": {"method": "r²SCAN+rVV10", "program": "our DFT code", "energy_above_hull_meV_per_atom": 16, "magnetic_order_without_4f_moments": "none"}, "notes_on_the_results": {"notes": ["In 10²¹ V/m², Vzz comes out as −0.28 (asymmetry 0.00) at Tb. That isn't given as a value, since the 4f electrons are frozen as a round shell, which leaves out their own gradient.", "By Löwdin's projections, Br's p orbital along the axis of Vzz holds 1.88 electrons, and the two across it 1.81 each on average. These counts move charge from anions to cations, so they compare only between sites with like neighbours, and to about 0.03 electron. In our tests an imbalance of under 0.2 electron followed the gradient poorly."]}, "run_times": {"this_property": ["Our DFT code, r²SCAN+rVV10 single point with electric field gradients (18 atoms, 75 k-points): 6 s on 16 vCPUs (AMD EPYC).", "Our DFT code, r²SCAN+rVV10 single point (18 atoms, 75 k-points): 15 s on 16 vCPUs (Intel Xeon).", "Together these used 5.6 vCPU-minutes."]}}